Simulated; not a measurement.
{"formula": "Ca3Ga4Si2", "space_group": "C2/m", "property": "Bader charges", "method": {"name": "r²SCAN, with Bader's analysis of the density", "program": "our DFT code", "known_error": "In our tests on over 100 crystals, our DFT code's and VASP's mean charges of an element differed by 0.01 e in the median, and by about 0.3 e at most, in perchlorates, where our DFT code's match a calculation with all the electrons."}, "notes": ["Sites are numbered by element in the order of the structure's list, and are given only where an element's atoms differ by 0.05 e or more.", "A Bader charge is not an oxidation state: in a salt it's usually smaller, and in an alloy it also counts how the atoms share the space.", "Our own script averages the atoms' charges, and gives any maximum of the density on a bond between two like atoms of a non-metal or metalloid to those atoms.", "Electrons between the atoms, as in an electride, count as an atom's unless the density has a maximum there."], "caution": "The crystal's structure or ground state is in some doubt; see the notes after the results.", "values": {"mean_charges_e": {"Ca": 1.36, "Ga": -0.56, "Si": -0.91}, "charges_of_unlike_sites_e": {"Ca1": 1.39, "Ca2": 1.34, "Ga1": -0.37, "Ga2": -0.75}, "mean_basin_volumes_Å3": {"Ca": 14.7, "Ga": 24.2, "Si": 26.1}}, "structure": {"cell": {"a": 11.235, "b": 4.14, "c": 8.939, "beta": 111.85}, "sites": [["Ca", "2a", 0, 0, 0], ["Ca", "4i", 0.3895, 0, 0.3119], ["Ga", "4i", 0.1305, 0, 0.4262], ["Ga", "4i", 0.2658, 0, 0.9407], ["Si", "4i", 0.3316, 0, 0.7085]], "relaxed_in": "r²SCAN", "starting_structure": "a calculated one from the Alexandria database"}, "ground_state": {"method": "r²SCAN", "program": "our DFT code", "energy_above_hull_meV_per_atom": 108, "magnetic_order": "none"}, "notes_on_the_results": {"notes": ["The remaining notes are on the crystal's structure and ground state.", "The crystal lies 108 meV per atom above another structure of this formula, one from Alexandria in space group C2/m too but with its atoms arranged differently."]}, "run_times": {"this_property": ["Our DFT code, r²SCAN single point with Bader charges (9 atoms, 480 k-points): 6 s on 16 vCPUs (AMD EPYC)."]}}